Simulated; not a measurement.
{"series": "ZrO2 with n Y on cation sites and n Nb on cation sites, in a cell of 32 formula units, stress-free", "what_changes": "the number n", "about": "These values are gathered from the members' own records, and the series may have further members that aren't given here. A pair of members is compared in the methods that have both. The methods disagree on it if two put it in opposite orders, each by more than any stated margin, and it's otherwise too close to tell if one is within that margin. Signs are counted likewise. A percentage is null where the mean size is within the margin. Agreement between methods doesn't show that they're right.", "quantities": [{"quantity": "the monoclinic (P2₁/c) phase's energy over the polar phase's, in meV per formula unit", "methods_and_checks": ["DFT, from structures that the learned potential PET-MAD proposed. Each semilocal functional has its own relaxations, and any other method is a single point on those of r²SCAN+rVV10. The nearest checks against measurements follow, for r²SCAN+rVV10. The tetragonal phase's energy over the monoclinic's at 0 K, against the heats of that change in hot HfO2 and ZrO2: 28% too high on 2 values (mark 30%); the change is 98% off. This missed our marks. Whether the dopants with which one lab found a high remanent polarisation (Y, La, Sr, Ba, Nd, Sm and Er) favour polar over monoclinic HfO2, at 6.25%, more than those with a low one (Al, Ga, In, Mg, Co and Ni): 42 of 42 pairs go the right way. This met our marks. The order within either group wasn't tested. Which way HfO2's phases move with more Y, Sr, Ba, Mg or Ce, against experiment: 5 of 6 go the right way. This met our marks. The wrong one is Mg's."], "members": [{"member": "n = 0 (Zr32O64)", "r²SCAN+rVV10": -34.2, "r²SCAN": -50.4, "PBEsol": -52.7, "LDA": -39.5, "HSE06": -62.7, "RPA@r²SCAN": -39.3}, {"member": "n = 1 (Zr30YNbO64)", "r²SCAN+rVV10": -31.3, "r²SCAN": -46.9, "PBEsol": -49.7, "LDA": -36.9, "HSE06": -58.1}, {"member": "n = 2 (Zr28Y2Nb2O64)", "r²SCAN+rVV10": -27.4, "r²SCAN": -43.0, "PBEsol": -46.0, "LDA": -33.2, "HSE06": -54.0}, {"member": "n = 4 (Zr24Y4Nb4O64)", "r²SCAN+rVV10": -15.8, "r²SCAN": -30.5, "PBEsol": -35.2, "LDA": -22.9, "HSE06": -40.7}], "agreement": {"margin": 2.0, "all methods": {"on_each_member's_sign": {"agree": 4, "disagree": 0}, "on_each_pair's_order": {"agree": 6, "disagree": 0}}, "r²SCAN against r²SCAN+rVV10": {"on_each_member's_sign": {"agree": 4, "disagree": 0}, "on_each_pair's_order": {"agree": 6, "disagree": 0}, "mean_difference": -15.5, "mean_absolute_difference_as_percent_of_the_mean_size": 57.1, "mean_absolute_difference_in_changes_between_members_as_percent_of_their_mean_size": 7.6}, "PBEsol against r²SCAN+rVV10": {"on_each_member's_sign": {"agree": 4, "disagree": 0}, "on_each_pair's_order": {"agree": 6, "disagree": 0}, "mean_difference": -18.7, "mean_absolute_difference_as_percent_of_the_mean_size": 68.9, "mean_absolute_difference_in_changes_between_members_as_percent_of_their_mean_size": 5.2}, "LDA against r²SCAN+rVV10": {"on_each_member's_sign": {"agree": 4, "disagree": 0}, "on_each_pair's_order": {"agree": 6, "disagree": 0}, "mean_difference": -5.95, "mean_absolute_difference_as_percent_of_the_mean_size": 21.9, "mean_absolute_difference_in_changes_between_members_as_percent_of_their_mean_size": 9.5}, "HSE06 against r²SCAN+rVV10": {"on_each_member's_sign": {"agree": 4, "disagree": 0}, "on_each_pair's_order": {"agree": 6, "disagree": 0}, "mean_difference": -26.7, "mean_absolute_difference_as_percent_of_the_mean_size": 98.3, "mean_absolute_difference_in_changes_between_members_as_percent_of_their_mean_size": 18.6}}}, {"quantity": "the tetragonal (P4₂/nmc) phase's energy over the polar phase's, in meV per formula unit", "methods_and_checks": ["DFT, from structures that the learned potential PET-MAD proposed. Each semilocal functional has its own relaxations, and any other method is a single point on those of r²SCAN+rVV10. The nearest checks against measurements follow, for r²SCAN+rVV10. The tetragonal phase's energy over the monoclinic's at 0 K, against the heats of that change in hot HfO2 and ZrO2: 28% too high on 2 values (mark 30%); the change is 98% off. This missed our marks. Whether the dopants with which one lab found a high remanent polarisation (Y, La, Sr, Ba, Nd, Sm and Er) favour polar over monoclinic HfO2, at 6.25%, more than those with a low one (Al, Ga, In, Mg, Co and Ni): 42 of 42 pairs go the right way. This met our marks. The order within either group wasn't tested. Which way HfO2's phases move with more Y, Sr, Ba, Mg or Ce, against experiment: 5 of 6 go the right way. This met our marks. The wrong one is Mg's."], "members": [{"member": "n = 0 (Zr32O64)", "r²SCAN+rVV10": 26.8, "r²SCAN": 30.4, "PBEsol": 26.0, "LDA": 10.1, "HSE06": 31.7, "RPA@r²SCAN": 24.3}, {"member": "n = 1 (Zr30YNbO64)", "r²SCAN+rVV10": 20.0, "r²SCAN": 23.3, "PBEsol": 20.2, "LDA": 5.1, "HSE06": 24.5}, {"member": "n = 2 (Zr28Y2Nb2O64)", "r²SCAN+rVV10": 10.3, "r²SCAN": 13.4, "PBEsol": 11.5, "LDA": -2.8, "HSE06": 14.4}, {"member": "n = 4 (Zr24Y4Nb4O64)", "r²SCAN+rVV10": -23.3, "r²SCAN": -21.1, "PBEsol": -18.3, "LDA": -27.8, "HSE06": -21.0}], "agreement": {"margin": 2.0, "all methods": {"on_each_member's_sign": {"agree": 3, "disagree": 1}, "on_each_pair's_order": {"agree": 6, "disagree": 0}}, "r²SCAN against r²SCAN+rVV10": {"on_each_member's_sign": {"agree": 4, "disagree": 0}, "on_each_pair's_order": {"agree": 6, "disagree": 0}, "mean_difference": 3.05, "mean_absolute_difference_as_percent_of_the_mean_size": 15.2, "mean_absolute_difference_in_changes_between_members_as_percent_of_their_mean_size": 2.7}, "PBEsol against r²SCAN+rVV10": {"on_each_member's_sign": {"agree": 4, "disagree": 0}, "on_each_pair's_order": {"agree": 6, "disagree": 0}, "mean_difference": 1.4, "mean_absolute_difference_as_percent_of_the_mean_size": 9.0, "mean_absolute_difference_in_changes_between_members_as_percent_of_their_mean_size": 11.5}, "LDA against r²SCAN+rVV10": {"on_each_member's_sign": {"agree": 3, "disagree": 1}, "on_each_pair's_order": {"agree": 6, "disagree": 0}, "mean_difference": -12.3, "mean_absolute_difference_as_percent_of_the_mean_size": 61.2, "mean_absolute_difference_in_changes_between_members_as_percent_of_their_mean_size": 24.0}, "HSE06 against r²SCAN+rVV10": {"on_each_member's_sign": {"agree": 4, "disagree": 0}, "on_each_pair's_order": {"agree": 6, "disagree": 0}, "mean_difference": 3.95, "mean_absolute_difference_as_percent_of_the_mean_size": 19.7, "mean_absolute_difference_in_changes_between_members_as_percent_of_their_mean_size": 5.1}}}, {"quantity": "the polar phase's gap, in eV", "methods_and_checks": ["DFT, from structures that the learned potential PET-MAD proposed. Each semilocal functional has its own relaxations, and any other method is a single point on those of r²SCAN+rVV10. The gap counts a defect's level. The nearest checks against measurements follow. The HSE06 gap, against a film of Hf0.5Zr0.5O2: 6% too high on 1 value (mark 10%). This met our marks."], "members": [{"member": "n = 0 (Zr32O64)", "r²SCAN+rVV10": 4.4, "r²SCAN": 4.4, "PBEsol": 3.87, "LDA": 3.9, "HSE06": 5.52, "G₀W₀@r²SCAN": 5.76}, {"member": "n = 1 (Zr30YNbO64)", "r²SCAN+rVV10": 3.57, "r²SCAN": 3.58, "PBEsol": 3.15, "LDA": 3.16, "HSE06": 4.66}, {"member": "n = 2 (Zr28Y2Nb2O64)", "r²SCAN+rVV10": 3.59, "r²SCAN": 3.6, "PBEsol": 3.16, "LDA": 3.18, "HSE06": 4.69}, {"member": "n = 4 (Zr24Y4Nb4O64)", "r²SCAN+rVV10": 3.5, "r²SCAN": 3.53, "PBEsol": 3.08, "LDA": 3.07, "HSE06": 4.59}], "agreement": {"margin": 0.03, "all methods": {"on_each_member's_sign": {"agree": 4, "disagree": 0}, "on_each_pair's_order": {"agree": 5, "disagree": 0, "too_close_to_tell": 1}}, "r²SCAN against r²SCAN+rVV10": {"on_each_member's_sign": {"agree": 4, "disagree": 0}, "on_each_pair's_order": {"agree": 5, "disagree": 0, "too_close_to_tell": 1}, "mean_difference": 0.0125, "mean_absolute_difference_as_percent_of_the_mean_size": 0.3, "mean_absolute_difference_in_changes_between_members_as_percent_of_their_mean_size": 3.3}, "PBEsol against r²SCAN+rVV10": {"on_each_member's_sign": {"agree": 4, "disagree": 0}, "on_each_pair's_order": {"agree": 5, "disagree": 0, "too_close_to_tell": 1}, "mean_difference": -0.45, "mean_absolute_difference_as_percent_of_the_mean_size": 12.0, "mean_absolute_difference_in_changes_between_members_as_percent_of_their_mean_size": 12.5}, "LDA against r²SCAN+rVV10": {"on_each_member's_sign": {"agree": 4, "disagree": 0}, "on_each_pair's_order": {"agree": 5, "disagree": 0, "too_close_to_tell": 1}, "mean_difference": -0.438, "mean_absolute_difference_as_percent_of_the_mean_size": 11.6, "mean_absolute_difference_in_changes_between_members_as_percent_of_their_mean_size": 10.7}, "HSE06 against r²SCAN+rVV10": {"on_each_member's_sign": {"agree": 4, "disagree": 0}, "on_each_pair's_order": {"agree": 5, "disagree": 0, "too_close_to_tell": 1}, "mean_difference": 1.1, "mean_absolute_difference_as_percent_of_the_mean_size": 29.2, "mean_absolute_difference_in_changes_between_members_as_percent_of_their_mean_size": 3.7}}}, {"quantity": "the barrier to uniform reversal by the tetragonal structure, in meV per formula unit", "methods_and_checks": ["DFT, from structures that the learned potential PET-MAD proposed. Each semilocal functional has its own relaxations, and any other method is a single point on those of r²SCAN+rVV10. A barrier is its top over the starting state, so it leaves out the larger climb from any lower structure on the way. Barriers have no measured values. The nearest checks against measurements follow, for r²SCAN+rVV10. The steepest slope of a uniform reversal's energy against its polarisation, on the route where it's least, against the coercive fields along c of (111) HfO2 films with Ce, Y or Zr: 7.7 times as large on 5 values (mark 50%). This missed our marks. Films switch by nuclei and moving walls."], "members": [{"member": "n = 0 (Zr32O64)", "r²SCAN+rVV10": 42.2, "r²SCAN": 40.8, "PBEsol": 41.5, "LDA": 39.0, "HSE06": 41.1, "RPA@r²SCAN": 45.6}, {"member": "n = 1 (Zr30YNbO64)", "r²SCAN+rVV10": 37.1, "r²SCAN": 35.4, "PBEsol": 37.1, "LDA": 35.3, "HSE06": 35.4}, {"member": "n = 2 (Zr28Y2Nb2O64)", "note": "Its own record lists a doubt. The free path reaches the same state as the route by the tetragonal structure over a lower top whose rows are also in step, so that band's barrier may be only an upper bound. The rest of the free path needn't be uniform, though.", "r²SCAN": 29.2, "PBEsol": 31.1, "LDA": 29.8, "HSE06": 28.5}, {"member": "n = 4 (Zr24Y4Nb4O64)", "r²SCAN+rVV10": 23.8, "r²SCAN": 21.2, "PBEsol": 25.5, "LDA": 24.9, "HSE06": 21.1}]}, {"quantity": "the barrier to uniform reversal across the cation planes, in meV per formula unit", "methods_and_checks": ["DFT, from structures that the learned potential PET-MAD proposed. Each semilocal functional has its own relaxations, and any other method is a single point on those of r²SCAN+rVV10. A barrier is its top over the starting state, so it leaves out the larger climb from any lower structure on the way. Barriers have no measured values. The nearest checks against measurements follow, for r²SCAN+rVV10. The steepest slope of a uniform reversal's energy against its polarisation, on the route where it's least, against the coercive fields along c of (111) HfO2 films with Ce, Y or Zr: 7.7 times as large on 5 values (mark 50%). This missed our marks. Films switch by nuclei and moving walls."], "members": [{"member": "n = 0 (Zr32O64)", "r²SCAN+rVV10": 129.1, "r²SCAN": 142.4, "PBEsol": 134.8, "LDA": 130.7, "HSE06": 163.8, "RPA@r²SCAN": 144.0}, {"member": "n = 1 (Zr30YNbO64)", "r²SCAN+rVV10": 128.0, "r²SCAN": 141.0, "PBEsol": 133.1, "LDA": 129.5, "HSE06": 161.7}, {"member": "n = 2 (Zr28Y2Nb2O64)", "r²SCAN+rVV10": 122.6, "r²SCAN": 135.0, "PBEsol": 127.6, "LDA": 125.0, "HSE06": 155.2}, {"member": "n = 4 (Zr24Y4Nb4O64)", "r²SCAN+rVV10": 116.2, "r²SCAN": 127.9, "PBEsol": 120.0, "LDA": 118.7, "HSE06": 146.2}], "agreement": {"margin": 2.0, "all methods": {"on_each_member's_sign": {"agree": 4, "disagree": 0}, "on_each_pair's_order": {"agree": 5, "disagree": 0, "too_close_to_tell": 1}}, "r²SCAN against r²SCAN+rVV10": {"on_each_member's_sign": {"agree": 4, "disagree": 0}, "on_each_pair's_order": {"agree": 5, "disagree": 0, "too_close_to_tell": 1}, "mean_difference": 12.6, "mean_absolute_difference_as_percent_of_the_mean_size": 10.2, "mean_absolute_difference_in_changes_between_members_as_percent_of_their_mean_size": 12.2}, "PBEsol against r²SCAN+rVV10": {"on_each_member's_sign": {"agree": 4, "disagree": 0}, "on_each_pair's_order": {"agree": 5, "disagree": 0, "too_close_to_tell": 1}, "mean_difference": 4.9, "mean_absolute_difference_as_percent_of_the_mean_size": 4.0, "mean_absolute_difference_in_changes_between_members_as_percent_of_their_mean_size": 13.2}, "LDA against r²SCAN+rVV10": {"on_each_member's_sign": {"agree": 4, "disagree": 0}, "on_each_pair's_order": {"agree": 5, "disagree": 0, "too_close_to_tell": 1}, "mean_difference": 2.0, "mean_absolute_difference_as_percent_of_the_mean_size": 1.6, "mean_absolute_difference_in_changes_between_members_as_percent_of_their_mean_size": 8.6}, "HSE06 against r²SCAN+rVV10": {"on_each_member's_sign": {"agree": 4, "disagree": 0}, "on_each_pair's_order": {"agree": 5, "disagree": 0, "too_close_to_tell": 1}, "mean_difference": 32.8, "mean_absolute_difference_as_percent_of_the_mean_size": 26.4, "mean_absolute_difference_in_changes_between_members_as_percent_of_their_mean_size": 34.5}}}, {"quantity": "the barrier on the lowest free path found, in meV per formula unit", "methods_and_checks": ["DFT, from structures that the learned potential PET-MAD proposed. Each semilocal functional has its own relaxations, and any other method is a single point on those of r²SCAN+rVV10. A barrier is its top over the starting state, so it leaves out the larger climb from any lower structure on the way. On a free path the rows of atoms needn't reverse in step, so its barrier depends on the cell's size. The main method is r²SCAN+rVV10. The other methods have only the saddle that is highest in the main one. Barriers have no measured values. The nearest checks against measurements follow, for r²SCAN+rVV10. The steepest slope of a uniform reversal's energy against its polarisation, on the route where it's least, against the coercive fields along c of (111) HfO2 films with Ce, Y or Zr: 7.7 times as large on 5 values (mark 50%). This missed our marks. Films switch by nuclei and moving walls."], "members": [{"member": "n = 0 (Zr32O64)", "note": "Its rows are in step at its top.", "r²SCAN+rVV10": 42.2, "r²SCAN": 40.8, "PBEsol": 41.6, "LDA": 38.3, "HSE06": 40.9}, {"member": "n = 1 (Zr30YNbO64)", "r²SCAN+rVV10": 32.5, "r²SCAN": 31.8, "PBEsol": 31.9, "LDA": 27.9, "HSE06": 31.7}, {"member": "n = 2 (Zr28Y2Nb2O64)", "note": "Its rows are in step at its top.", "r²SCAN+rVV10": 27.8, "r²SCAN": 26.1, "PBEsol": 28.3, "LDA": 26.2, "HSE06": 25.7}, {"member": "n = 4 (Zr24Y4Nb4O64)", "note": "Its own record lists a doubt. On the free path HSE06 has only a point at the r²SCAN+rVV10 top, and is much lower there. Its own top may lie elsewhere on that path and be higher.", "r²SCAN+rVV10": 13.7, "r²SCAN": 9.9, "PBEsol": 15.9, "LDA": 16.3, "HSE06": 8.1}], "agreement": {"margin": 2.0, "all methods": {"on_each_member's_sign": {"agree": 4, "disagree": 0}, "on_each_pair's_order": {"agree": 5, "disagree": 0, "too_close_to_tell": 1}}, "r²SCAN against r²SCAN+rVV10": {"on_each_member's_sign": {"agree": 4, "disagree": 0}, "on_each_pair's_order": {"agree": 6, "disagree": 0}, "mean_difference": -1.9, "mean_absolute_difference_as_percent_of_the_mean_size": 6.5, "mean_absolute_difference_in_changes_between_members_as_percent_of_their_mean_size": 10.6}, "PBEsol against r²SCAN+rVV10": {"on_each_member's_sign": {"agree": 4, "disagree": 0}, "on_each_pair's_order": {"agree": 6, "disagree": 0}, "mean_difference": 0.375, "mean_absolute_difference_as_percent_of_the_mean_size": 3.4, "mean_absolute_difference_in_changes_between_members_as_percent_of_their_mean_size": 10.5}, "LDA against r²SCAN+rVV10": {"on_each_member's_sign": {"agree": 4, "disagree": 0}, "on_each_pair's_order": {"agree": 5, "disagree": 0, "too_close_to_tell": 1}, "mean_difference": -1.88, "mean_absolute_difference_as_percent_of_the_mean_size": 10.9, "mean_absolute_difference_in_changes_between_members_as_percent_of_their_mean_size": 26.5}, "HSE06 against r²SCAN+rVV10": {"on_each_member's_sign": {"agree": 4, "disagree": 0}, "on_each_pair's_order": {"agree": 6, "disagree": 0}, "mean_difference": -2.45, "mean_absolute_difference_as_percent_of_the_mean_size": 8.4, "mean_absolute_difference_in_changes_between_members_as_percent_of_their_mean_size": 16.9}}}, {"quantity": "the polarisation that reverses by the tetragonal structure, in μC/cm²", "methods_and_checks": ["DFT, from structures that the learned potential PET-MAD proposed. Each semilocal functional has its own relaxations, and any other method is a single point on those of r²SCAN+rVV10. The nearest checks against measurements follow, for r²SCAN+rVV10. The polarisation by the tetragonal route, against spontaneous ones inferred from Y-doped HfO2 films: 12% off on 3 values (mark 20%). This met our marks. That polarisation, against √3 times the remanent one of (111) HfO2 films with Ce, Y or Zr: 2.1 times as large on 5 values (mark 20%); the changes are 46% off; 2 of 2 go the right way. This missed our marks. A remanent value counts only the part of a film that is polar and switches."], "members": [{"member": "n = 0 (Zr32O64)", "r²SCAN+rVV10": 53.7, "r²SCAN": 51.7, "PBEsol": 54.5, "LDA": 56.4}, {"member": "n = 1 (Zr30YNbO64)", "r²SCAN+rVV10": 53.3, "r²SCAN": 51.2, "PBEsol": 54.1, "LDA": 56.3}, {"member": "n = 2 (Zr28Y2Nb2O64)", "r²SCAN+rVV10": 53.0, "r²SCAN": 50.8, "PBEsol": 53.8, "LDA": 56.1}, {"member": "n = 4 (Zr24Y4Nb4O64)", "r²SCAN+rVV10": 52.5, "r²SCAN": 49.4, "PBEsol": 53.2, "LDA": 55.8}], "agreement": {"margin": 0.3, "all methods": {"on_each_member's_sign": {"agree": 4, "disagree": 0}, "on_each_pair's_order": {"agree": 2, "disagree": 0, "too_close_to_tell": 4}}, "r²SCAN against r²SCAN+rVV10": {"on_each_member's_sign": {"agree": 4, "disagree": 0}, "on_each_pair's_order": {"agree": 5, "disagree": 0, "too_close_to_tell": 1}, "mean_difference": -2.35, "mean_absolute_difference_as_percent_of_the_mean_size": 4.4, "mean_absolute_difference_in_changes_between_members_as_percent_of_their_mean_size": 87.2}, "PBEsol against r²SCAN+rVV10": {"on_each_member's_sign": {"agree": 4, "disagree": 0}, "on_each_pair's_order": {"agree": 5, "disagree": 0, "too_close_to_tell": 1}, "mean_difference": 0.775, "mean_absolute_difference_as_percent_of_the_mean_size": 1.5, "mean_absolute_difference_in_changes_between_members_as_percent_of_their_mean_size": 7.7}, "LDA against r²SCAN+rVV10": {"on_each_member's_sign": {"agree": 4, "disagree": 0}, "on_each_pair's_order": {"agree": 2, "disagree": 0, "too_close_to_tell": 4}, "mean_difference": 3.02, "mean_absolute_difference_as_percent_of_the_mean_size": 5.7, "mean_absolute_difference_in_changes_between_members_as_percent_of_their_mean_size": 48.7}}}, {"quantity": "the polarisation that reverses across the cation planes, in μC/cm²", "methods_and_checks": ["DFT, from structures that the learned potential PET-MAD proposed. Each semilocal functional has its own relaxations, and any other method is a single point on those of r²SCAN+rVV10. The nearest checks against measurements follow, for r²SCAN+rVV10. The polarisation by the tetragonal route, against spontaneous ones inferred from Y-doped HfO2 films: 12% off on 3 values (mark 20%). This met our marks. That polarisation, against √3 times the remanent one of (111) HfO2 films with Ce, Y or Zr: 2.1 times as large on 5 values (mark 20%); the changes are 46% off; 2 of 2 go the right way. This missed our marks. A remanent value counts only the part of a film that is polar and switches."], "members": [{"member": "n = 0 (Zr32O64)", "r²SCAN+rVV10": 66.5, "r²SCAN": 67.8, "PBEsol": 66.2, "LDA": 66.1}, {"member": "n = 1 (Zr30YNbO64)", "r²SCAN+rVV10": 66.7, "r²SCAN": 68.2, "PBEsol": 66.4, "LDA": 66.2}, {"member": "n = 2 (Zr28Y2Nb2O64)", "r²SCAN+rVV10": 66.7, "r²SCAN": 68.2, "PBEsol": 66.5, "LDA": 66.1}, {"member": "n = 4 (Zr24Y4Nb4O64)", "r²SCAN+rVV10": 66.9, "r²SCAN": 69.2, "PBEsol": 66.8, "LDA": 66.2}], "agreement": {"margin": 0.3, "all methods": {"on_each_member's_sign": {"agree": 4, "disagree": 0}, "on_each_pair's_order": {"agree": 0, "disagree": 0, "too_close_to_tell": 6}}, "r²SCAN against r²SCAN+rVV10": {"on_each_member's_sign": {"agree": 4, "disagree": 0}, "on_each_pair's_order": {"agree": 1, "disagree": 0, "too_close_to_tell": 5}, "mean_difference": 1.65, "mean_absolute_difference_as_percent_of_the_mean_size": 2.5, "mean_absolute_difference_in_changes_between_members_as_percent_of_their_mean_size": null}, "PBEsol against r²SCAN+rVV10": {"on_each_member's_sign": {"agree": 4, "disagree": 0}, "on_each_pair's_order": {"agree": 1, "disagree": 0, "too_close_to_tell": 5}, "mean_difference": -0.225, "mean_absolute_difference_as_percent_of_the_mean_size": 0.3, "mean_absolute_difference_in_changes_between_members_as_percent_of_their_mean_size": null}, "LDA against r²SCAN+rVV10": {"on_each_member's_sign": {"agree": 4, "disagree": 0}, "on_each_pair's_order": {"agree": 0, "disagree": 0, "too_close_to_tell": 6}, "mean_difference": -0.55, "mean_absolute_difference_as_percent_of_the_mean_size": 0.8, "mean_absolute_difference_in_changes_between_members_as_percent_of_their_mean_size": null}}}]}